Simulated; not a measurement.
{"formula": "Sc6PtAs2Se3", "space_group": "C2/m", "property": "electric field gradients and quadrupole couplings", "method": {"name": "r²SCAN", "program": "dft", "known_error": "In our tests on 74 crystals, 83 quadrupole couplings of various elements lay typically 10% from the measured ones, and within 25% four times in five, though small ones can be far off."}, "notes": ["The gradients are for atoms at rest. Vzz is the tensor's principal value of largest size. A coupling is the size of eQVzz/h, for the isotope's tabulated quadrupole moment Q (Stone, IAEA, INDC(NDS)-0833, 2021). A site's number counts its element's sites in the structure's order.", "Spin–orbit coupling is left out, which can move the gradients at and beside Pt. In our tests it moved some heavy elements' by next to nothing, and Bi's in Bi₂Se₃ by over half."], "caution": "Some of these results are doubtful; see the notes after them.", "values": {"sites": {"Sc1": {"Vzz_1e21_V_per_m2": -1.34, "asymmetry": 0.21, "isotope": "45Sc", "quadrupole_coupling_size_MHz": 7.15, "highest_NQR_line_MHz": 1.53}, "Sc2": {"Vzz_1e21_V_per_m2": 0.2, "asymmetry": 0.17, "isotope": "45Sc", "quadrupole_coupling_size_MHz": 1.04, "highest_NQR_line_MHz": 0.223}, "Sc3": {"Vzz_1e21_V_per_m2": -0.35, "asymmetry": 0.56, "isotope": "45Sc", "quadrupole_coupling_size_MHz": 1.88, "highest_NQR_line_MHz": 0.389}, "Pt": {"Vzz_1e21_V_per_m2": null}, "As": {"Vzz_1e21_V_per_m2": -0.5, "asymmetry": 0.03, "Vzz_axis": "along b", "isotope": "75As", "quadrupole_coupling_size_MHz": 3.78, "highest_NQR_line_MHz": 1.89}, "Se1": {"Vzz_1e21_V_per_m2": -1.34, "asymmetry": 0.85}, "Se2": {"Vzz_1e21_V_per_m2": -0.76, "asymmetry": 0.92}}}, "structure": {"cell": {"a": 16.989, "b": 3.838, "c": 7.791, "beta": 103.81}, "sites": [["Sc", "4i", 0.1635, 0, 0.0885], ["Sc", "4i", 0.1702, 0, 0.5755], ["Sc", "4i", 0.4984, 0, 0.7623], ["Pt", "2a", 0, 0, 0], ["As", "4i", 0.3335, 0, 0.6663], ["Se", "2c", 0, 0, 0.5], ["Se", "4i", 0.3308, 0, 0.1682]], "relaxed_in": "r²SCAN", "starting_structure": "a calculated one from the Alexandria database"}, "ground_state": {"method": "r²SCAN", "program": "dft", "energy_above_hull_meV_per_atom": 52, "magnetic_order": "none"}, "notes_on_the_results": {"notes": ["In 10²¹ V/m², Vzz comes out as −22.3 (asymmetry 0.26) at Pt. That isn't given as a value, since it's what is left of large parts that cancel, on which our codes have disagreed.", "At As, a coarser mesh of k-points changes the gradient by 5%.", "By Löwdin's projections, As's p orbital along the axis of Vzz holds 1.39 electrons, and the two across it 1.40 each on average. These counts move charge from anions to cations, so they compare only between sites with like neighbours, and to about 0.03 electron. In our tests an imbalance of under 0.2 electron followed the gradient poorly.", "At Sc1, Sc2, Sc3, Se1 and Se2, a coarser mesh of k-points may change the gradient by up to a quarter, or by 0.04 × 10²¹ V/m² where it is small.", "Where the asymmetry is near 1, Vzz's sign and axis say little."]}, "run_times": {"this_property": ["r²SCAN single point with electric field gradients, 2 runs (12 atoms): 17 s (405 k-points) and 39 s (864 k-points) on 16 vCPUs (Intel Xeon).", "r²SCAN single point (12 atoms, 405 k-points): 27 s on 16 vCPUs (Intel Xeon).", "Together these used 22 vCPU-minutes."]}}